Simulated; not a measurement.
{"formula": "Sr3MnSb2O9", "space_group": "P-3m1", "property": "plasma frequency and Fermi velocity", "method": {"name": "r²SCAN+U (U = 1.7 eV on Mn)", "program": "The DFT code and BoltzTraP2 26.3.1", "known_error": "In our tests on 28 metals, its plasma frequencies missed the measured ones by 13% in the median and were mostly too high, most of all in the magnets Fe and FeSn, at 1.7 and 2.6 times the measured."}, "notes": ["These figures depend on the U, and this method can leave a real Mott insulator metallic.", "These are the figures of the magnetic order that is given, and can change much with that order.", "The remaining notes are on the crystal's structure and ground state.", "A non-collinear magnetic order, of which none was calculated, may be lower.", "r²SCAN+U can choose the wrong magnetic order, or give one to a crystal that really has none."], "caution": "Some of these results are doubtful; see the notes after them.", "structure": {"cell": {"a": 5.695, "c": 7.021}, "sites": [["Sr", "1a", 0, 0, 0], ["Sr", "2d", "1/3", "2/3", 0.3489], ["Mn", "1b", 0, 0, 0.5], ["Sb", "2d", "1/3", "2/3", 0.8303], ["O", "3e", 0.5, 0, 0], ["O", "6i", 0.1704, 0.8296, 0.6778]], "relaxed_in": "r²SCAN+U (U = 1.7 eV on Mn)", "starting_structure": "a calculated one from the Alexandria database"}, "values": {"plasma_frequency_eV": null, "rms_fermi_velocity_1e5_m_per_s": null, "resistivity_times_mean_free_path_1e-16_ohm_m2": null}, "ground_state": {"method": "r²SCAN+U", "program": "dft", "energy_above_hull_meV_per_atom": 26, "magnetic_order": "antiferromagnetic"}, "notes_on_the_results": {"notes": ["BoltzTraP2 interpolated the bands from 418 irreducible k-points. The sums over the Fermi surface are at 300 K, without spin–orbit coupling, averaged over magnetic domains. The plasma frequency is Drude's, unscreened. All electrons are taken to have one mean free path λ, which isn't calculated. Correlations that make electrons heavier are left out. The figures below failed a check, so they are only a guide, and aren't given as values.", "The plasma frequency is 0.40 eV in the ab plane and 0.33 along c, with a root mean square of 0.37. The root-mean-square velocity is 2.16 × 10⁵ m/s. On their own k-mesh, these sums have 0.015 states per eV and atom at the Fermi level.", "The resistivity times λ is 819 × 10⁻¹⁶ Ω m² in the ab plane and 1100 along c, with a harmonic mean of 905. A product of over 999 isn't given as a value, since it is only rough, and the k-mesh's noise can make it far too low.", "With under 0.02 states per eV and atom at the Fermi level the sums are unsure, since the k-meshes may miss or misjudge such small pockets of carriers.", "The remaining notes are on the crystal's structure and ground state.", "The crystal comes out as a metal with its U, which suits insulators: a U favours moments, and an order of charges or orbitals that would open a gap can be missed."]}, "run_times": {"this_property": ["r²SCAN+U single point with band energies, 5 runs (30 atoms, 240 k-points, spin-polarised): from 94 s (bands at 57 k-points) to 2.4 min (bands at 418 k-points) on 16 vCPUs (AMD EPYC), summing to 10 min.", "BoltzTraP2, band interpolation and Boltzmann transport, 3 runs (30 atoms, 6 bands): from 3 s (418 irreducible k-points) to 4 s (152 irreducible k-points) on 4 vCPUs, summing to 11 s.", "Together these used 2.7 vCPU-hours."]}}